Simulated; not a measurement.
{"formula": "LuNiO3", "space_group": "P2_1/c", "property": "surface energy and band edges", "of": {"face": "(0 0 1)", "terminations": ["half a plane of O, with Ni at 0.40 Å beneath it as cut", "half a plane of O, with LuO at 1.43 Å beneath it as cut"]}, "method": {"name": "r²SCAN on a slab, with HSE06 for the band edges that are marked so", "program": "dft", "known_error": "Magnets with a gap are untested, and on ten faces of other crystals ionisation energies were on average 0.8 eV too low in r²SCAN and 0.4 eV off in HSE06, and up to 1.7 and 1.1 too low."}, "notes": ["Those differ slightly, which adds to the error of any difference between the runs, and can by itself fail a check.", "The slab was started in the crystal's magnetic order, and no other was tried at the face.", "The moments are sizes, for each element's outermost atoms, however deep those lie. Each is within a sphere whose radius is about 0.4 of its atom's shortest bond, so a change in that bond at the face changes the value by that alone.", "The cut leaves half of one plane on each side, and a face that ends in a whole plane can have very different values.", "The cut breaks 17.9 Lu–O (2.23 to 2.57 Å) and 14.4 Ni–O (1.89 to 2.01 Å) bonds per nm², for the two new faces together.", "The slab's two sides differ, so its energy and stress are their means, and any pair of numbers is in the order of the terminations.", "The slab's atoms weren't shaken in DFT, so any distortion that orders the orbitals at the face may have been missed. In our tests with a U on six faces whose ions have a choice of orbitals, shaking lowered two surface energies, by 12 and 23%.", "The slab is bare and stoichiometric. A learned potential (PET-OMat) chose its cut and starting positions, from which r²SCAN relaxed it, with its middle held. A reconstruction may have been missed.", "The remaining notes are on the crystal's structure and ground state.", "The measured crystal that matches it was made under high pressure, and may be only metastable at normal pressure.", "r²SCAN can choose the wrong magnetic order, or give one to a crystal that really has none."], "caution": "Some of these results are doubtful; see the notes after them.", "values": {"mean_surface_energy_J_per_m2": 1.95, "ionisation_energy_eV": [5.6, 5.87], "electron_affinity_eV": [5.32, 5.6], "ionisation_energy_hse06_eV": [6.28, 6.47], "electron_affinity_hse06_eV": [5.26, 5.45], "mean_tensile_surface_stress_averaged_over_directions_N_per_m": 0.8, "outer_atoms_move_out_from_slab_middle_A": [{"O": -0.01}, {"O": -0.15}], "moment_within_spheres_of_topmost_atoms_μB": [{"Ni": {"least": 0.94, "greatest": 1.36}}, {"Ni": {"least": 0.39, "greatest": 1.32}}], "their_moment_within_spheres_in_the_crystal_μB": [{"Ni": {"least": 0.47, "greatest": 1.33}}, {"Ni": {"least": 0.47, "greatest": 1.33}}]}, "structure": {"cell": {"a": 5.09, "b": 5.474, "c": 8.904, "beta": 124.68}, "sites": [["Lu", "4e", 0.2271, 0.0783, 0.7497], ["Ni", "2a", 0, 0, 0], ["Ni", "2d", 0.5, 0, 0.5], ["O", "4e", 0.142, 0.1884, 0.4462], ["O", "4e", 0.2603, 0.7016, 0.4435], ["O", "4e", 0.3667, 0.0358, 0.2551]], "relaxed_in": "r²SCAN", "starting_structure": "a measured one from the Crystallography Open Database", "slab": {"atoms": 120, "thickness_A": 22.0, "surface_cell": {"a": 5.47, "b": 10.18, "gamma": 90.0}}}, "ground_state": {"method": "r²SCAN", "program": "dft", "energy_above_hull_meV_per_atom": 0, "magnetic_order": "ferromagnetic"}, "notes_on_the_results": {"notes": ["In r²SCAN+U (U = 2.4 eV on Ni) the crystal has a gap of 0.45 eV. Here it's relaxed and cut without the U, which our slabs keep only for closed shells, or for magnets with a clear gap. The slab's d or f electrons may still have settled in other orbitals than the crystal's, which isn't checked directly.", "Another cut of this face gives 1.93 J/m², as the mean of its two sides.", "The remaining notes are on the crystal's structure and ground state.", "The crystal's structure is within 0.1 Å of space group Pnma.", "Learned potentials relaxed some other structures of this formula and put them higher, and DFT didn't calculate them, so one may still be lower.", "The gap depends on the magnetic order: on the k-points of the final runs in r²SCAN, an order with opposed spins at +11.8 meV per Ni has a gap about 0.6 eV wider than the given order's.", "Without a U, the gap in r²SCAN of a compound with moments on an open d shell can be several times too narrow."]}, "run_times": {"this_property": ["The learned potential PET-OMat, first guess at the structure, which DFT may not use (20 atoms): 12 s on 4 vCPUs (Intel Xeon).", "The learned potential PET-OMat, screening and relaxations of candidate slabs, 4 runs: from 1.9 min (at most 96 atoms, 1 face) to 4.3 min (at most 96 atoms, 13 faces) on 16 vCPUs (AMD EPYC), summing to 12 min.", "r²SCAN relaxation in a fixed cell, 10 runs (spin-polarised, cell with vacuum): from 2.0 min (40 atoms, 20 k-points, 6 steps) to 7.9 min (80 atoms, 15 k-points, 7 steps) on 16 vCPUs (AMD EPYC), summing to 45 min.", "r²SCAN single point, 16 runs (spin-polarised): from 20 s (20 atoms, 180 k-points) to 12 min (120 atoms, 18 k-points, cell with vacuum) on 16 vCPUs (AMD EPYC), summing to 58 min.", "r²SCAN single point, 3 runs (spin-polarised, cell with vacuum): from 4.7 min (60 atoms, 88 k-points) to 9.9 min (60 atoms, 110 k-points) on 32 vCPUs, summing to 21 min.", "HSE06 single point with band energies (20 atoms, 36 k-points, bands at 9 k-points, spin-polarised): 90 s on 16 vCPUs (AMD EPYC).", "r²SCAN single point with band energies (20 atoms, 36 k-points, bands at 1 k-point, spin-polarised): 20 s on 4 vCPUs (AMD EPYC).", "r²SCAN single point with band energies, 2 runs (spin-polarised): 17 s (20 atoms, 96 k-points, bands at 1 k-point) and 15 min (120 atoms, 18 k-points, bands at 22 k-points, cell with vacuum) on 16 vCPUs (AMD EPYC).", "HSE06 single point, unfinished (80 atoms, 6 k-points, spin-polarised, cell with vacuum): 5.0 h on 32 vCPUs (AMD EPYC).", "r²SCAN single point (60 atoms, 110 k-points, spin-polarised, cell with vacuum): 23 min on 32 vCPUs (AMD EPYC).", "HSE06 single point, 2 runs (40 atoms, spin-polarised, cell with vacuum): 77 min (12 k-points) and 2.4 h (16 k-points) on 16 vCPUs (AMD EPYC).", "HSE06 single point (80 atoms, 6 k-points, spin-polarised, cell with vacuum): 2.3 h on 32 vCPUs (AMD EPYC).", "r²SCAN relaxation in a fixed cell (120 atoms, 15 k-points, spin-polarised, cell with vacuum, 5 steps): 3.8 h on 16 vCPUs (AMD EPYC).", "Together these used 413 vCPU-hours.", "These runs were for 4 cuts of its faces together."]}}